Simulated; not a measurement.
{"formula": "BaMg3Ni", "space_group": "Pm-3m", "property": "plasma frequency and Fermi velocity", "method": {"name": "r²SCAN", "program": "The DFT code and BoltzTraP2 26.3.1", "known_error": "In our tests on 28 metals, its plasma frequencies missed the measured ones by 13% in the median and were mostly too high, most of all in the magnets Fe and FeSn, at 1.7 and 2.6 times the measured."}, "notes": ["BoltzTraP2 interpolated the bands from 1012 irreducible k-points. The sums over the Fermi surface are at 300 K, without spin–orbit coupling. The plasma frequency is Drude's, unscreened. All electrons are taken to have one mean free path λ, which isn't calculated. Correlations that make electrons heavier are left out.", "These are the figures of the magnetic order that is given, and can change much with that order.", "The remaining notes are on the crystal's structure and ground state.", "r²SCAN can give a metal moments that are too large, or that the real one lacks, and can choose the wrong order."], "structure": {"cell": {"a": 5.059}, "sites": [["Ba", "1a", 0, 0, 0], ["Mg", "3c", 0, 0.5, 0.5], ["Ni", "1b", 0.5, 0.5, 0.5]], "relaxed_in": "r²SCAN", "starting_structure": "a calculated one from the Alexandria database"}, "values": {"plasma_frequency_eV": 3.29, "rms_fermi_velocity_1e5_m_per_s": 4.39, "resistivity_times_mean_free_path_1e-16_ohm_m2": 22.5, "spin_polarisation_of_current_percent": 27}, "ground_state": {"method": "r²SCAN", "program": "dft", "energy_above_hull_meV_per_atom": 64, "magnetic_order": "ferromagnetic"}, "notes_on_the_results": {"notes": ["The mean plasma frequency is 2.62 eV for the majority spin and 1.99 eV for the minority spin, which add in squares. In these sums the two spins have 0.43 and 0.12 states per eV and atom, with root-mean-square velocities of 3.96 and 5.62 × 10⁵ m/s. With one relaxation time, the current's spin polarisation is 27%, in favour of the majority spin."]}, "run_times": {"this_property": ["r²SCAN single point with band energies, 2 runs (5 atoms, 686 k-points, spin-polarised): 18 s (bands at 35 k-points) and 22 s (bands at 70 k-points) on 4 vCPUs (AMD EPYC).", "r²SCAN single point with band energies, 7 runs (5 atoms, 686 k-points, spin-polarised): from 11 s (bands at 385 k-points) to 20 s (bands at 320 k-points) on 16 vCPUs (AMD EPYC), summing to 1.9 min.", "BoltzTraP2, band interpolation and Boltzmann transport, 5 runs (5 atoms, 10 bands): from 12 s (70 irreducible k-points) to 29 s (1,012 irreducible k-points) on 4 vCPUs (AMD EPYC), summing to 89 s.", "Together these used 40 vCPU-minutes."]}}